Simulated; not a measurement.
{"formula": "TiP2O7", "space_group": "Pa-3", "property": "vacancy", "of": {"defect": "P vacancy", "charge": 0}, "method": {"name": "r²SCAN supercell, relaxed in a fixed cell", "program": "dft", "known_error": "In 25 pure metals the vacancy's energy was 0.3 eV from the measured one on average and up to 1.1 eV off, and five vacancies other than O's in compounds with a gap were 0.2 to 1.1 eV too low; no alloy or metallic compound was checked, and of magnetic compounds only two oxides, whose O vacancies were 0.3 and 0.9 eV too high."}, "notes": ["Only the neutral defect was calculated, though in a crystal with a gap a charged one may cost less.", "The remaining notes are on the crystal's structure and ground state.", "A real form can lie above another if it is made at high pressure or temperature. DFT can also misrank two forms, as r²SCAN puts rutile above anatase, and hcp Co above bcc.", "In a wide-gap oxide of Ti, V, Nb, Ta, Mo or W, the gap in r²SCAN is typically 0 to 15% below the measured edge of absorption, by our tests."], "values": {"formation_energy_with_its_atom_put_in_its_element_eV": null, "element_as": null, "change_of_net_moment_muB": null}, "structure": {"cell": {"a": 8.142}, "sites": [["Ti", "4a", 0, 0, 0], ["P", "8c", 0.3883, 0.3883, 0.3883], ["O", "4b", 0.5, 0.5, 0.5], ["O", "24d", 0.0583, 0.7129, 0.4147]], "relaxed_in": "r²SCAN", "starting_structure": "a calculated one from the Materials Project"}, "ground_state": {"method": "r²SCAN", "program": "dft", "energy_above_hull_meV_per_atom": 26, "magnetic_order": "none"}, "notes_on_the_results": {"notes": ["Its energy isn't settled. The crystal itself has a lower form, into which the defect lets it relax. With the atom put back, the supercell of 80 atoms relaxes to 7 meV per atom under the crystal, or 0.56 eV in all. There O has moved furthest, by 0.43 Å, and to within 0.1 Å the space group is P-1. In a supercell of 80 atoms that repeats every 11.5 Å, the calculation gave 11.65 eV for the vacancy, against black P (space group Cmce; measured enthalpies usually start from red P or else from white P, which lies higher). The vacancy is set against the supercell relaxed without it, which lies 0.56 eV under the undistorted crystal. The cell's net moment changed by 1.00 μB. A lone vacancy's energy in this crystal may be very different, so nothing here counts as a value. A learned potential (PET-OMat) finds the crystal itself ready to distort, as DFT does, so DFT started from the undistorted crystal. There was no general search for other minima, and one may be lower. Five further starting structures for DFT had a new bond or two between the vacancy's anions, or one anion moved into the empty site. One of the first kind gave the lowest form. Its lead over the other forms may include the crystal's own gain.", "The remaining notes are on the crystal's structure and ground state.", "The crystal lies 26 meV per atom above another structure of this formula, one built by analogy with a form of TiAs₂O₇, in space group P2_1/c."]}, "run_times": {"this_property": ["The learned potential PET-OMat, relaxations of a supercell with a vacancy (79 atoms, 1 defect position): 2.7 min on 16 vCPUs (Intel Xeon).", "r²SCAN relaxation in a fixed cell, 13 runs (2×2×2 k-mesh): from 31 s (79 atoms, spin-polarised, 6 steps) to 3.4 min (79 atoms, 42 steps) on 16 vCPUs (AMD EPYC), summing to 21 min.", "r²SCAN single point, 14 runs: from 23 s (79 atoms, 2×2×2 k-mesh, spin-polarised) to 61 s (79 atoms, 16 k-points, spin-polarised) on 16 vCPUs (AMD EPYC), summing to 8.7 min.", "r²SCAN single point, 2 runs (40 atoms): 7 s (16 k-points) and 11 s (32 k-points) on 4 vCPUs.", "Together these used 8.7 vCPU-hours.", "Its runs, timed or not, include those on the perfect crystal, but not any shared ones behind its element's energy."]}}